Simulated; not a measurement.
{"formula": "Ca2PI", "space_group": "R-3m", "property": "lattice thermal conductivity", "of": {"temperature_K": 300}, "method": {"name": "the phonons' Boltzmann equation with three-phonon, four-phonon and isotope scattering, and wave-like tunnelling between branches, on forces from r²SCAN+rVV10", "program": "The DFT code, phono3py 4.13 and FourPhonon 1.3, with our own scripts for the force constants", "known_error": "In our test of r²SCAN near 300 K on 44 crystals that are bonded in three dimensions, it lay typically 13% above single crystals' measured values and 50% above polycrystals', and one in ten was off by a factor of 2."}, "notes": ["The conductivity is a mean over directions, for the perfect lattice as it is at 0 K, whether or not that survives to this temperature.", "The force constants were fitted to the forces in 108 randomly displaced supercells, with Born charges found by perturbation theory with r²SCAN.", "The strongest bonds set the cubic forces' share, which says little of a loosely held atom.", "The carriers' medians are weighted by the heat that each mode carries, and that of the free path needn't be the product of the other two. These medians follow whichever modes still carry the heat, so more scattering can raise them.", "Branches are counted from the lowest at each wavevector.", "The phonons' mesh has 3,969 wavevectors, and a listed mode's share of the heat is that of all its equivalent wavevectors together. The modes nearest Γ also stand for the longer waves that the mesh misses, so their shares, and those of the lowest frequencies, depend on the mesh.", "Tunnelling between branches is in the conductivity, and is left out of the shares of the heat and of the medians.", "The grains' walls are taken to scatter every phonon. The values by axis within one grain include tunnelling.", "Wavevectors q are in the reciprocal axes of the conventional cell.", "The values leave out spin–orbit coupling.", "The remaining notes are on the crystal's structure and ground state.", "The gap in r²SCAN+rVV10 is typically 20 to 30% too narrow, by our tests."], "caution": "The crystal's structure or ground state is in some doubt; see the notes after the results.", "structure": {"cell": {"a": 4.28, "c": 22.096}, "sites": [["Ca", "6c", 0, 0, 0.2697], ["P", "3a", 0, 0, 0], ["I", "3b", 0, 0, 0.5]], "relaxed_in": "r²SCAN+rVV10", "starting_structure": "a measured one from the Crystallography Open Database"}, "values": {"conductivity_W_per_m_K": 3.0, "conductivity_by_axis_W_per_m_K": {"a": 3.5, "b": 3.5, "c": 2.0}, "isotopically_pure_conductivity_W_per_m_K": 3.0, "conductivity_in_100_nm_grains_W_per_m_K": 2.3, "conductivity_by_axis_within_one_100_nm_grain_W_per_m_K": {"a": 2.9, "b": 2.9, "c": 1.2}, "frequency_below_which_heat_is_carried_in_100_nm_grains_cm-1": {"50%": 80, "90%": 247}, "percent_of_heat_by_the_lowest_three_branches_in_100_nm_grains": 48, "lattice_thermal_diffusivity_mm2_per_s": 2.3, "isochoric_heat_capacity_MJ_per_m3_K": 1.34, "heat_carriers": {"median_free_path_nm": 10, "median_speed_km_per_s": 2.3, "median_lifetime_ps": 6.4, "percent_of_heat_capacity_that_carries_half_the_heat": 4.3}, "frequency_below_which_heat_is_carried_cm-1": {"50%": 60, "90%": 220}, "percent_of_heat_by_frequency_cm-1": {"0 to 50": 43, "50 to 100": 21, "100 to 150": 21, "150 to 200": 4, "200 to 250": 3, "250 to 300": 5, "over 300": 2}, "percent_of_heat_by_branch": {"1": 21, "2": 20, "3": 19, "4": 5, "5": 13, "6": 8, "7 to 12": 14}, "modes_that_carry_the_most_heat": [{"branch": 3, "at": "q = (0, 0, 1/3)", "equivalent_wavevectors": 2, "frequency_cm-1": 21, "speed_km_per_s": 4.2, "lifetime_ps": 160, "percent_of_heat": 4.0}, {"branch": 3, "at": "q = (1/21, 0, 0)", "equivalent_wavevectors": 6, "frequency_cm-1": 20, "speed_km_per_s": 4.6, "lifetime_ps": 59, "percent_of_heat": 3.9}, {"branch": 1, "at": "q = (0, 1/21, 1/3)", "equivalent_wavevectors": 6, "frequency_cm-1": 17, "speed_km_per_s": 2.6, "lifetime_ps": 100, "percent_of_heat": 2.2}, {"branch": 2, "at": "q = (1/21, 0, 1/3)", "equivalent_wavevectors": 6, "frequency_cm-1": 17, "speed_km_per_s": 2.6, "lifetime_ps": 98, "percent_of_heat": 2.1}, {"branch": 2, "at": "q = (1/21, 0, 0)", "equivalent_wavevectors": 6, "frequency_cm-1": 12, "speed_km_per_s": 2.9, "lifetime_ps": 67, "percent_of_heat": 1.8}, {"branch": 3, "at": "q = (0, 1/21, 1/3)", "equivalent_wavevectors": 6, "frequency_cm-1": 28, "speed_km_per_s": 4.0, "lifetime_ps": 31, "percent_of_heat": 1.6}, {"branch": 1, "at": "q = (1/21, 1/21, 1/3)", "equivalent_wavevectors": 12, "frequency_cm-1": 23, "speed_km_per_s": 2.5, "lifetime_ps": 44, "percent_of_heat": 1.4}, {"branch": 1, "at": "q = (1/21, 0, 1/3)", "equivalent_wavevectors": 6, "frequency_cm-1": 16, "speed_km_per_s": 2.4, "lifetime_ps": 67, "percent_of_heat": 1.2}], "heat_capacity_weighted_anharmonic_linewidth_percent_of_frequency": 1.9, "cubic_forces_at_classical_thermal_displacements_percent_of_harmonic": 18, "four_phonon_percent_of_heat_carrying_phonons_scattering": 12, "tunnelling_percent_of_conductivity": 2}, "ground_state": {"method": "r²SCAN+rVV10", "program": "dft", "energy_above_hull_meV_per_atom": 0, "magnetic_order": "none"}, "notes_on_the_results": {"notes": ["The conductivity would be 16% higher without four-phonon scattering, and 7% lower in the relaxation-time approximation.", "Our own correction for the longest sound waves, which phono3py's mesh samples poorly, gives 8% of the conductivity.", "By the fitted force constants, the lowest optical mode at Γ is 73 cm⁻¹, moving the atoms mostly perpendicular to c, with 47% of its kinetic energy on I, 38% on Ca and 15% on P; and the lowest mode of the waves that double the cell, at q = (0, 0, 3/2), is 48 cm⁻¹, moving the atoms mostly perpendicular to c, with 99% of its kinetic energy on I. A mode can be low because its atoms are heavy, so these shares needn't show which atom is held most loosely.", "A separate calculation of its harmonic spectrum, by frozen waves, found no imaginary mode at its own wavevectors.", "The remaining notes are on the crystal's structure and ground state.", "Learned potentials relaxed some other structures of this formula and put them higher, and DFT didn't calculate them, so one may still be lower."]}, "run_times": {"this_property": ["Drawing of randomly displaced supercells: 1 s on 4 vCPUs (Intel Xeon).", "r²SCAN+rVV10 single point, 76 runs: from 8 s (28 atoms, 2×2×2 k-mesh) to 23 s (32 atoms, 18 k-points) on 16 vCPUs (AMD EPYC), summing to 15 min.", "r²SCAN+rVV10 single point, 36 runs: from 9 s (16 atoms, 2×2×2 k-mesh) to 27 s (20 atoms, 16 k-points) on 4 vCPUs (AMD EPYC), summing to 10 min.", "r²SCAN DFPT permittivity and Born charges with their ground state (4 atoms, 196 k-points, further k-points of its own for the field's response): 21 s on 4 vCPUs (AMD EPYC).", "phono3py and FourPhonon, phonon Boltzmann transport with three-phonon scattering and randomly sampled four-phonon processes, after a fit of force constants to given forces (4 atoms, 3,969 three-phonon q-points): 4.3 min on 16 vCPUs (AMD EPYC).", "Together these used 5.9 vCPU-hours."]}}